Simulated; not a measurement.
{"material": "amorphous Si₇₀Al₃₀ oxynitride with 15% N", "nominal_atomic_percent": {"Al": 11.03, "N": 9.49, "O": 53.76, "Si": 25.73}, "how_its_cells_were_made": "The learned potential PET-MAD-S 1.6 cooled 6 melts of about 99 atoms (starting temperature 4000 to 4400 K) at 88 to 98 K/ps, with its pressure corrected to DFT's, to 45% of their starting temperature, and then to 300 K in a few ps. VASP, in r²SCAN+rVV10 without spin, then relaxed each glass's atoms and volume at 0 K. Springs kept the hot anions from pairing. So fast a quench leaves more disorder than a real glass has, and the composition may really crystallise or unmix.", "cell": "Number 5 of 6. One cell's values scatter about the glass's.", "atoms_in_the_cell": {"Al": 11, "N": 9, "O": 53, "Si": 25}, "structure": {"method": "A learned potential's quench, last relaxed in r²SCAN+rVV10 by our DFT code.", "cubic_cell_side_angstrom": 10.748, "positions_angstrom": {"Al": [[8.0, 1.41, 3.06], [0.67, 2.33, 1.78], [6.12, 9.95, 3.84], [2.44, 6.58, 3.8], [4.01, 4.13, 2.83], [4.45, 10.26, 6.4], [4.01, 7.79, 5.53], [5.72, 6.72, 8.32], [5.79, 2.15, 4.77], [2.0, 5.61, 6.87], [5.6, 3.3, 9.01]], "N": [[10.57, 2.54, 6.29], [7.3, 5.51, 1.66], [5.88, 3.9, 5.64], [5.05, 10.45, 8.11], [6.8, 2.22, 8.1], [0.95, 6.75, 2.84], [6.97, 6.66, 9.83], [2.97, 10.67, 4.14], [7.04, 3.82, 10.11]], "O": [[0.38, 5.04, 7.16], [8.5, 1.42, 9.96], [4.97, 6.51, 6.44], [5.42, 1.02, 6.1], [8.69, 8.53, 8.81], [10.49, 9.19, 2.28], [6.4, 8.17, 7.68], [5.06, 9.61, 2.52], [5.12, 5.39, 3.29], [2.98, 9.21, 6.3], [4.27, 2.3, 9.34], [2.65, 6.04, 10.67], [10.13, 10.21, 10.69], [0.9, 8.84, 4.55], [8.65, 4.53, 6.32], [7.76, 2.42, 4.76], [2.24, 0.67, 10.22], [10.49, 2.08, 3.33], [7.79, 9.57, 4.12], [2.1, 1.82, 7.86], [9.86, 4.91, 2.16], [8.48, 8.11, 6.19], [2.49, 9.67, 1.68], [5.32, 4.91, 8.19], [3.47, 8.01, 3.69], [2.09, 8.64, 10.06], [2.53, 6.68, 5.53], [0.31, 4.36, 4.27], [10.56, 0.85, 8.51], [7.75, 4.83, 3.9], [6.85, 7.22, 4.05], [9.42, 7.44, 3.93], [1.93, 2.29, 4.79], [0.0, 1.98, 0.29], [6.34, 0.93, 3.56], [7.61, 10.47, 7.23], [4.26, 2.53, 3.72], [2.55, 4.91, 3.34], [6.58, 9.32, 10.11], [8.56, 0.18, 1.97], [9.34, 3.51, 8.56], [4.26, 9.94, 10.64], [4.42, 7.76, 9.24], [5.25, 9.17, 5.26], [3.9, 4.07, 1.09], [3.27, 4.39, 6.61], [8.49, 8.4, 0.78], [8.04, 2.87, 2.11], [0.95, 0.12, 6.19], [1.23, 4.16, 1.44], [2.27, 1.79, 2.2], [2.1, 3.44, 9.93], [2.32, 6.69, 8.18]], "Si": [[7.83, 8.86, 7.46], [2.52, 4.46, 0.37], [9.34, 9.72, 1.29], [9.97, 3.96, 7.12], [5.13, 9.39, 9.42], [8.03, 2.74, 9.17], [8.41, 4.36, 2.36], [0.66, 5.08, 2.8], [1.84, 9.9, 5.29], [2.78, 7.26, 9.56], [6.34, 0.72, 7.55], [8.15, 8.11, 4.61], [7.74, 8.2, 10.11], [2.68, 9.97, 0.08], [7.1, 5.33, 0.0], [0.39, 2.79, 4.68], [2.7, 2.02, 9.36], [6.6, 5.91, 3.18], [4.8, 4.84, 6.56], [7.54, 3.92, 5.35], [10.04, 0.94, 10.05], [0.67, 1.34, 7.23], [2.86, 1.59, 3.67], [0.05, 8.05, 3.36], [3.53, 9.49, 2.91]]}}, "density": {"method": "The volume that VASP's r²SCAN+rVV10 gave after the learned potential's quench.", "known_error": "It was 4% from the measured density (root mean square) in 45 oxide glasses and dense films.", "g_per_cm3": 2.64}, "thermal_conductivity": {"method": "Calculated by the harmonic theory of Allen and Feldman, in r²SCAN+rVV10 without spin, by our plane-wave PAW DFT code. That relaxed the cell's atoms again at its volume, to 0.003 eV/Å, and found its force constants by perturbation theory, at 500 eV and Γ. They were interpolated to 4×4×4 wavevectors, with the long-ranged forces of the Born charges. A mode's diffusivity sums its couplings to the others by the heat flux, and we gave that sum's delta function a Gaussian's standard deviation of 1.6 meV, which is four spacings of the lower half of the modes. The modes have Bose–Einstein statistics, and the structure is frozen at every temperature. Anharmonicity, the long free paths of sound waves, any electrons' heat and a film's interfaces are left out.", "known_error": "It usually reads low, and it failed its check on films. For about 55 bulk oxide glasses at room temperature, it gave a median 0.8 of the measured value, and 0.65 to 1.1 for eight in ten. About a quarter of those were measured as diffusivities, which we multiplied by our own heat capacities. For 19 oxide and nitride films the median was 0.8 too, but that range was 0.5 to 1.6, and it predicted the changes between one laboratory's films no better than assuming none. In–Zn and In–Ga–Zn oxides read 0.45 to 0.75, and no oxide of Hf or Zr could be checked. Other temperatures are nearly unchecked, and the cold values can be much lower still, as Si₃N₄'s was at 100 K.", "at_300_k_w_per_m_k": 1.06, "along_x_y_and_z_at_300_k_w_per_m_k": [0.968, 1.19, 1.03], "by_temperature_w_per_m_k": {"100 K": 0.454, "150 K": 0.678, "200 K": 0.845, "250 K": 0.968, "300 K": 1.06, "400 K": 1.19, "500 K": 1.27, "600 K": 1.31}}, "dielectric_response": {"method": "Perturbation theory in r²SCAN+rVV10 by our DFT code, on a shifted 2×2×2 mesh, with the ions' part from the harmonic modes at Γ. One soft mode can dominate that part in a cell.", "known_error": "These weren't themselves checked against measurements. In 356 oxide cells both constants were a median 2% above those of a method in VASP, whose static constant erred by about 25% against measured oxides. That one was 1.6 to 1.8 times too high for five of nine films with much La or Zr, and only 0.4 to 0.6 of the four highest measured constants, those of Nb₂O₅, SrTa₂O₆, LaLuO₃ and a bismuth borate.", "electronic_dielectric_constant": 2.6, "static_dielectric_constant": 5.63, "mean_born_charges_e": {"Al": 2.71, "N": -2.05, "O": -1.73, "Si": 3.21}}, "run_times": ["r²SCAN+rVV10 relaxation, perturbation theory with a field and Allen–Feldman sums in our DFT code (98 atoms): 391 s on 16 vCPUs (AMD EPYC)."]}